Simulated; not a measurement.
{"formula": "Mg6PdSn", "space_group": "P4/mmm", "property": "orbital make-up of the electronic states", "method": {"name": "r²SCAN, with Löwdin's projections of the states", "program": "our DFT code", "known_error": "In our tests on 61 crystals, our DFT code and VASP agreed within 0.05 eV on a centre and 1 point on a share nine times in ten, but another choice of orbitals often changes a share by 10 to 60% of itself, and typically moves a centre by 0.1 eV, or by 0.3 for an early metal's d and 0.7 for a metal's p."}, "notes": ["Our DFT code projects the states on free atoms' orbitals, made orthogonal by Löwdin's method, and our own script averages over energy, so counts and shares are approximate.", "A shell's centre is the mean energy of the middle 80% of its filled states, over all its element's atoms, and its marks are the means around their 10% and 90% points. Its count includes its share of the bonds, so a formally empty shell has one too.", "Energies are from the Fermi level, and states are counted down to −12 eV, or −17 for Sn 5s and Sn 5p. A shell may have gaps between its marks, so its centre is a mean and needn't be a level. Weight in a distant band can pull a mark far out, and the centre too.", "Densities of states are of both spins, and are converged to about 5%, except beside narrow peaks and in dips. Those at the Fermi level are averaged over about 0.1 eV, so beside a steep edge they take in its tail.", "These states are calculated without spin–orbit coupling, which would split Sn 5p."], "caution": "Some of these results are doubtful; see the notes after them.", "structure": {"cell": {"a": 4.325, "c": 8.592}, "sites": [["Mg", "1a", 0, 0, 0], ["Mg", "1b", 0, 0, 0.5], ["Mg", "4i", 0, 0.5, 0.2306], ["Pd", "1c", 0.5, 0.5, 0], ["Sn", "1d", 0.5, 0.5, 0.5]], "relaxed_in": "r²SCAN", "starting_structure": "a calculated one from the Alexandria database"}, "values": {"filled_shells": {"Pd 4d": {"electrons_per_atom": 9.7, "centre_eV": -3.16, "lower_mark_eV": -3.9, "upper_mark_eV": -2.2}, "Sn 5s": {"electrons_per_atom": 1.8, "centre_eV": -7.53, "lower_mark_eV": -9.2, "upper_mark_eV": -3.1}, "Sn 5p": {"electrons_per_atom": 4.2, "centre_eV": -2.77, "lower_mark_eV": -5.3, "upper_mark_eV": -0.7}}, "states_at_the_fermi_level_per_eV_per_atom": 0.32, "mean_states_per_eV_per_atom_in_ranges_from_the_fermi_level": {"−1.5 to 0 eV": 0.34, "−0.3 to 0 eV": 0.3, "0 to 0.3 eV": 0.33, "0 to 1.5 eV": 0.37}, "shares_at_the_fermi_level_percent": {"Sn 5p": 16, "Pd 4d": 4, "Sn 5s": 1, "the rest": 78}, "states_at_the_fermi_level_per_eV_per_atom_of_its_element": {"Pd 4d": 0.11, "Sn 5s": 0.036, "Sn 5p": 0.41}}, "ground_state": {"method": "r²SCAN", "program": "our DFT code", "energy_above_hull_meV_per_atom": 80, "magnetic_order": "none"}, "notes_on_the_results": {"notes": ["Within 1.5 eV of the Fermi level the density of states, per eV and atom and averaged over about 0.1 eV, is highest (0.43) at +1.00 eV. Within 1.5 eV of the Fermi level it is lowest (0.28) at −0.30 eV.", "The rest of the states lies in shells that aren't named, such as most elements' outer s, or in no orbital, as between the atoms. At the Fermi level it is so large that the named shells are a poor description. Most metals' empty p shells aren't projected on, so their neighbours' counts and shares take in part of that weight."]}, "run_times": {"this_property": ["Our DFT code, r²SCAN single point with density of states (8 atoms, 256 k-points, 1,800-point k-mesh for the density of states): 12 s on 16 vCPUs (AMD EPYC)."]}}